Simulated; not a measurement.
{"formula": "Ba2RuRhSi2", "space_group": "P-4m2", "property": "orbital make-up of the electronic states", "method": {"name": "r²SCAN+rVV10, with Löwdin's projections of the states", "program": "our DFT code", "known_error": "In our tests on 61 crystals, our DFT code and VASP agreed within 0.05 eV on a centre and 1 point on a share nine times in ten, but another choice of orbitals often changes a share by 10 to 60% of itself, and typically moves a centre by 0.1 eV, or by 0.3 for an early metal's d and 0.7 for a metal's p."}, "notes": ["Our DFT code projects the states on free atoms' orbitals, made orthogonal by Löwdin's method, and our own script averages over energy, so counts and shares are approximate.", "A shell's centre is the mean energy of the middle 80% of its filled states, over all its element's atoms, and its marks are the means around their 10% and 90% points. Its count includes its share of the bonds, so a formally empty shell has one too.", "Energies are from the Fermi level, and states are counted down to −12 eV, or −17 for Ba 5p and Si 3p. A shell may have gaps between its marks, so its centre is a mean and needn't be a level. Weight in a distant band can pull a mark far out, and the centre too.", "Densities of states are of both spins, and are converged to about 5%, except beside narrow peaks and in dips. Those at the Fermi level are averaged over about 0.1 eV, so beside a steep edge they take in its tail.", "The rest of the states lies in shells that aren't named, such as most elements' outer s, or in no orbital, as between the atoms. Most metals' empty p shells aren't projected on, so their neighbours' counts and shares take in part of that weight.", "The empty d shell of Ba is projected on for the shares, and not for the counts.", "The d shell of Ba is wide enough to take in part of the neighbours' states, so its weight at the Fermi level can be too high.", "These states are calculated without spin–orbit coupling, which would split Ba 5p.", "The remaining notes are on the crystal's structure and ground state.", "r²SCAN+rVV10 can give a metal moments that are too large, or that the real one lacks, and can choose the wrong order."], "values": {"filled_shells": {"Ba 5p": {"electrons_per_atom": 6.0, "centre_eV": -13.93, "lower_mark_eV": -14.2, "upper_mark_eV": -13.7}, "Ru 4d": {"electrons_per_atom": 7.6, "centre_eV": -2.42, "lower_mark_eV": -5.0, "upper_mark_eV": -0.8}, "Rh 4d": {"electrons_per_atom": 8.5, "centre_eV": -3.05, "lower_mark_eV": -5.1, "upper_mark_eV": -1.3}, "Si 3p": {"electrons_per_atom": 3.1, "centre_eV": -2.9, "lower_mark_eV": -5.2, "upper_mark_eV": -0.6}}, "states_at_the_fermi_level_per_eV_per_atom": 0.45, "mean_states_per_eV_per_atom_in_ranges_from_the_fermi_level": {"−1.5 to 0 eV": 0.76, "−0.3 to 0 eV": 0.68, "0 to 0.3 eV": 0.42, "0 to 1.5 eV": 0.59}, "shares_at_the_fermi_level_percent": {"Ba 5d": 45, "Si 3p": 19, "Ru 4d": 17, "Rh 4d": 8, "the rest": 11}, "states_at_the_fermi_level_per_eV_per_atom_of_its_element": {"Ba 5d": 0.61, "Ru 4d": 0.46, "Rh 4d": 0.22, "Si 3p": 0.26}}, "structure": {"cell": {"a": 4.195, "c": 9.493}, "sites": [["Ba", "2g", 0, 0.5, 0.2907], ["Ru", "1a", 0, 0, 0], ["Rh", "1b", 0.5, 0.5, 0], ["Si", "2g", 0, 0.5, 0.8842]], "relaxed_in": "r²SCAN+rVV10", "starting_structure": "a calculated one from the Open Quantum Materials Database"}, "ground_state": {"method": "r²SCAN+rVV10", "program": "our DFT code", "energy_above_hull_meV_per_atom": 0, "magnetic_order": "ferromagnetic", "kind_of_order_is_decided_in_this_method": false}, "notes_on_the_results": {"notes": ["Within 1.5 eV of the Fermi level the density of states, per eV and atom and averaged over about 0.1 eV, is highest (1.15) at −1.20 eV. It stays above half of that from −1.53 to −0.88 eV, which reaches beyond those 1.5 eV. Within 1.5 eV of the Fermi level it is lowest (0.39) at +0.70 eV."]}, "run_times": {"this_property": ["Our DFT code, r²SCAN+rVV10 single point with density of states, 2 runs (6 atoms, 324 k-points, 1,792-point k-mesh for the density of states, spin-polarised): 41 to 43 s each on 16 vCPUs (AMD EPYC).", "Of these, the runs added for the analysis of the shells (methods run: r²SCAN+rVV10) used 11 vCPU-minutes.", "Of these, the runs added for the analysis of the Fermi level (methods run: r²SCAN+rVV10) used 11 vCPU-minutes.", "A calculation may also rest on runs that weren't added for it."]}}